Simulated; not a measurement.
{"formula": "BiPdSnO6", "space_group": "P-31c", "property": "electric field gradients and quadrupole couplings", "method": {"name": "r²SCAN", "program": "dft", "known_error": "In our tests on 74 crystals, 83 quadrupole couplings of various elements lay typically 10% from the measured ones, and within 25% four times in five, though small ones can be far off."}, "notes": ["The gradients are for atoms at rest. Vzz is the tensor's principal value of largest size. A coupling is the size of eQVzz/h, for the isotope's tabulated quadrupole moment Q (Stone, IAEA, INDC(NDS)-0833, 2021, and for Bi arXiv:2503.19488). The gradients are calculated with harder PAW data than usual, which can change the gradients at elements other than Bi by about a tenth.", "Spin–orbit coupling is left out, which can move the gradients at and beside Bi and Sn. In our tests it moved some heavy elements' by next to nothing, and Bi's in Bi₂Se₃ by over half."], "caution": "Some of these results are doubtful; see the notes after them.", "structure": {"cell": {"a": 5.279, "c": 9.421}, "sites": [["Bi", "2b", 0, 0, 0], ["Pd", "2c", "1/3", "2/3", 0.25], ["Sn", "2d", "2/3", "1/3", 0.25], ["O", "12i", 0.0105, 0.3626, 0.1328]], "relaxed_in": "r²SCAN", "starting_structure": "a calculated one from the Alexandria database"}, "values": {"sites": {"Bi": {"Vzz_1e21_V_per_m2": -6.67, "asymmetry": 0.0, "Vzz_axis": "along c", "isotope": "209Bi", "quadrupole_coupling_size_MHz": 68.1, "highest_NQR_line_MHz": 11.3}, "Pd": {"Vzz_1e21_V_per_m2": null}, "Sn": {"Vzz_1e21_V_per_m2": 5.52, "asymmetry": 0.0}, "O": {"Vzz_1e21_V_per_m2": -13.1, "asymmetry": 0.65, "isotope": "17O", "quadrupole_coupling_size_MHz": 8.13, "highest_NQR_line_MHz": 2.28}}}, "ground_state": {"method": "r²SCAN", "program": "dft", "energy_above_hull_meV_per_atom": 106, "magnetic_order": "none"}, "notes_on_the_results": {"notes": ["In 10²¹ V/m², Vzz comes out as −5.33 (asymmetry 0.00) at Pd. That isn't given as a value, since it's what is left of large parts that cancel, on which our codes have disagreed.", "By Löwdin's projections, Bi's p orbital along the axis of Vzz holds 0.54 electrons, and the two across it 0.50 each on average. These counts move charge from anions to cations, so they compare only between sites with like neighbours, and to about 0.03 electron. In our tests an imbalance of under 0.2 electron followed the gradient poorly.", "At Sn and O, a coarser mesh of k-points may change the gradient by up to a quarter, or by 0.04 × 10²¹ V/m² where it is small."]}, "run_times": {"this_property": ["r²SCAN single point with electric field gradients, 2 runs (18 atoms, 800 eV cutoff): 28 s (600 k-points) and 43 s (1,008 k-points) on 16 vCPUs (AMD EPYC).", "r²SCAN single point (18 atoms, 600 k-points): 13 s on 16 vCPUs (AMD EPYC).", "Together these used 22 vCPU-minutes."]}}